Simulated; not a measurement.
{"formula": "Ag2Al", "space_group": "Pnma", "property": "optical response and colour of a metal", "method": {"name": "r²SCAN", "program": "dft", "known_error": "In our tests on 21 metals, its reflectance near 633 nm missed the measured one by 4 percentage points in the median, but by 19 to 28 in copper, TiN and AuAl₂, and in an earlier test by 38 in VN."}, "notes": ["The spectrum is that of independent particles, without local fields or spin–orbit coupling. The free electrons' damping isn't calculated, but taken as 0.1 eV. The transitions between bands are smeared by 0.1 eV, and their lifetimes, which would smooth peaks and dips, are left out.", "A reflectance is a flat surface's at normal incidence, and the colour is that of its mirror reflection in daylight. They and ε are means over polarisations. The film is free-standing and has that mean ε, and the sunlight is AM1.5G. The sphere is far smaller than the wavelength, and a value for a range is a mean over photon energy.", "r²SCAN puts the filled d bands of Ag too high, so any transitions from them begin too low, in a true metal by some tenths of an eV.", "The lowest plasmon is taken as the first energy at which ε₁ rises through zero with an ε₂ under 2, or under 5 if that zero is sharp."], "values": {"unscreened_plasma_energy_of_free_electrons_eV": 7.83, "least_unscreened_plasma_energy_over_polarisations_eV": 7.72, "polarisation_of_plasmon_and_onset": "none, as they are those of the mean ε", "lowest_plasmon_eV": null, "interband_onset_eV": null, "reflectance_percent": {"450 nm": 65, "550 nm": 66, "633 nm": 70, "650 nm": 71}, "permittivity_at_633_nm": {"ε1": -13, "ε2": 16}, "interband_ε2": {"0.5 eV": 44, "0.75 eV": 20, "1 eV": 12, "1.25 eV": 12, "1.5 eV": 17, "2 eV": 14, "3 eV": 8.9, "5 eV": 3.9}, "plasmonic_quality_−ε1/ε2_at_633_nm": 0.86, "colour_CIELAB": {"L*": 85, "a*": 2, "b*": 2, "C*": 3}, "sunlight_absorbed_by_an_opaque_piece_percent": 24, "daylight_through_a_10_nm_film_percent": 27, "width_of_hyperbolic_range_eV": 0.0, "absorption_of_a_small_sphere_in_water_um2_per_um3": {"400 to 700 nm": 17, "700 to 1350 nm": 3.6}, "mean_interband_ε2_from_800_to_2500_nm": 18}, "structure": {"cell": {"a": 5.671, "b": 4.103, "c": 8.483}, "sites": [["Ag", "4c", 0.1079, 0.25, 0.2382], ["Ag", "4c", 0.1363, 0.25, 0.5786], ["Al", "4c", 0.1361, 0.25, 0.9136]], "relaxed_in": "r²SCAN", "starting_structure": "a calculated one from the Alexandria database"}, "ground_state": {"method": "r²SCAN", "program": "dft", "energy_above_hull_meV_per_atom": 20, "magnetic_order": "none"}, "notes_on_the_results": {"notes": ["The free electrons' plasma energy is 7.83 eV (7.8 along a, 8.0 along b and 7.7 along c). The mean ε₁ first rises through zero at 9.24 eV, but with an ε₂ of 2.0 that is too damped to count as a plasmon. With such a loss a zero counts only if its width is under a fifth of its energy, and this one's width is 8.76 eV. The mean ε has no plasmon up to 20 eV.", "Up to 8 eV, the mean ε₂ of the transitions between bands has a local peak of 17 at 1.6 eV. It is already over 1 at 0.3 eV, the lowest energy that is looked at, so no onset is given.", "At 633 nm, depending on the polarisation, it reflects 72% along a, 70% along b and 68% along c, a contrast of 4 points.", "The absorption of a small sphere of it in water has no strong, clear peak between 0.5 and 5 eV, but rises to 125 μm² per μm³ by 5 eV. The sphere's plasmon needs ε₁ near −3.5 and a small ε₂.", "The remaining notes are on the crystal's structure and ground state.", "Another structure of this formula, one built by analogy with a form of Ag₂Ga, in space group P-62m, lies 18 meV per atom below the crystal."]}, "run_times": {"this_property": ["r²SCAN single point with independent-particle optics (12 atoms, 320 k-points, 160-point k-mesh for the optics, 144 bands, k·p interpolation between the k-points): 3.2 min on 4 vCPUs (Intel Xeon)."]}}